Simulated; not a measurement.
{"material": "amorphous Ge₂₀Te₅₀Se₂₅S₅", "nominal_atomic_percent": {"Ge": 20.0, "S": 5.0, "Se": 25.0, "Te": 50.0}, "how_its_cells_were_made": "A learned potential (a NEP) cooled 6 melts of about 100 atoms (starting temperature 1200 K) at 0.7 K/ps, under 0.3 GPa, and another, PET-MAD, annealed them. VASP, in r²SCAN+rVV10 without spin, then relaxed each glass's atoms and volume at 0 K. The melts were cooled under a load, which was chosen to bring six trial glasses near their measured densities. So fast a quench leaves more disorder than a real glass has, and the composition may really crystallise or unmix.", "cells": 6, "density": {"method": "The volume that VASP's r²SCAN+rVV10 gave after the learned potential's quench.", "known_error": "It was about 4% under the measured density in 32 chalcogenide glasses and films.", "g_per_cm3": 4.97}, "thermal_conductivity": {"method": "Calculated by the harmonic theory of Allen and Feldman, in r²SCAN+rVV10 without spin, by our plane-wave PAW DFT code. That relaxed each cell's atoms again at its volume, to 0.003 eV/Å, and found its force constants by perturbation theory, at 300 eV and Γ. They were interpolated to 4×4×4 wavevectors, with the long-ranged forces of the Born charges. Those forces are left out in cells 4, 5 and 6, and the levels there are smeared by 0.05 eV. A mode's diffusivity sums its couplings to the others by the heat flux, and we gave that sum's delta function a Gaussian's standard deviation of 0.31 to 0.32 meV, which is four spacings of the lower half of the modes. The modes have Bose–Einstein statistics, and the structure is frozen at every temperature. Anharmonicity, the long free paths of sound waves, any electrons' heat and a film's interfaces are left out.", "known_error": "It usually reads low, and it failed its check on changes. For about 35 chalcogenide glasses and films at room temperature, it gave a median of about 0.75 of the measured value, and 0.6 to 1.15 for eight in ten. Most bulk selenides read about 0.7, as did Ge₂Sb₂Te₅, the best-measured film, while one laboratory's films and two Te-rich glasses mostly read high. It followed the changes among bulk Ge–Ga–Se glasses, but among like tellurides it did worse than assuming none. Other temperatures are unchecked, and many such glasses soften or crystallise below 600 K.", "numerical_tests": "In tests on about ten chalcogenide cells, another k-point moved the value at 300 K by up to 4%, and the recommended 500 eV by about 1% at most. Leaving out the Born charges' forces lowered it by 2 to 6%. VASP's force constants, with our own sum, gave 7% more in one cell. Twice the atoms moved GeSe₂'s by −1 ± 3%.", "at_300_k_w_per_m_k": 0.123, "its_standard_error_over_the_cells": 0.002, "by_cell_at_300_k_w_per_m_k": {"1": 0.121, "2": 0.118, "3": 0.126, "4": 0.121, "5": 0.123, "6": 0.131}, "thermal_diffusivity_at_300_k_mm2_per_s": 0.104, "by_temperature_w_per_m_k": {"100 K": 0.116, "150 K": 0.12, "200 K": 0.122, "250 K": 0.123, "300 K": 0.123, "400 K": 0.124, "500 K": 0.124, "600 K": 0.124}, "notes_on_the_results": {"cautions": ["Cell 4: Its response to a field was very uneven, or off by over 10% by the program's estimate, so it was run again without the field."]}}, "minimum_thermal_conductivity": {"method": "Cahill and Pohl's formula, for comparison, with the speeds of sound from Voigt's averages of VASP's r²SCAN+rVV10 elastic constants. For those a learned potential proposed how the ions follow a strain.", "known_error": "It reads high. For about 35 chalcogenides, the value at 300 K was a median 1.3 times the measured one, and 1.1 to 2.1 for eight in ten. Such cells' Young's moduli average about 14% under the measured ones, so the speeds are probably a little low.", "longitudinal_and_transverse_speeds_km_per_s": [2.22, 1.22], "at_300_k_w_per_m_k": 0.25, "at_high_temperature_w_per_m_k": 0.25}, "thermodynamics": {"method": "Our harmonic sums over the same r²SCAN+rVV10 modes of our DFT code, at constant volume.", "known_error": "They weren't checked against measurements. They leave out anharmonicity, expansion, the glass transition and the configurational entropy.", "heat_capacity_j_per_g_k": {"100 K": 0.187, "150 K": 0.214, "200 K": 0.228, "250 K": 0.235, "300 K": 0.24, "400 K": 0.244, "500 K": 0.246, "600 K": 0.247}, "vibrational_entropy_at_300_k_j_per_k_and_mole_of_atoms": 44.9, "zero_point_energy_mev_per_atom": 23.5}, "vibrations": {"method": "Our sums over the same harmonic r²SCAN+rVV10 modes and Allen–Feldman diffusivities of our DFT code, with the cells pooled. A participation ratio is 1 where all atoms share a mode's energy equally.", "known_error": "They weren't checked against measurements. In four cells of various glasses, VASP's wavenumbers agreed within about 5 cm⁻¹ (root mean square). So small a cell describes the lowest band poorly, and overstates a localised mode's participation ratio.", "columns": ["per cent of the modes", "their mean diffusivity in mm²/s", "per cent of the conductivity at 300 K", "their mean participation ratio at Γ", "per cent of the infrared intensity at Γ, by the Born charges of cells 1, 2 and 3"], "by_wavenumber_per_cm": {"0 to 50": [20.9, 0.262, 55.0, 0.41, 4.4], "50 to 100": [30.8, 0.118, 36.4, 0.39, 12.8], "100 to 150": [13.8, 0.034, 4.6, 0.17, 12.6], "150 to 200": [13.1, 0.018, 2.3, 0.12, 9.6], "200 to 250": [8.9, 0.01, 0.8, 0.07, 21.4], "250 to 300": [8.3, 0.011, 0.8, 0.08, 19.9], "300 to 350": [2.0, 0.005, 0.1, 0.04, 9.2], "350 to 400": [2.1, 0.002, 0.0, 0.02, 9.8], "400 to 450": [0.1, 0.0, 0.0, 0.02, 0.2]}}, "dielectric_response": {"method": "Perturbation theory in r²SCAN+rVV10 by our DFT code, on one shifted k-point, with the ions' part from the harmonic modes at Γ. One soft mode can dominate that part in a cell, so these are medians over cells 1, 2 and 3.", "known_error": "These weren't checked against measurements, and defect levels in a quenched cell's gap can inflate them. In 99 chalcogenide cells the electronic constant was a median 6% above that of a method in VASP, and the static one 9%. In cells 1, 2 and 3, the program warned that the k-points may be too few for this response.", "electronic_dielectric_constant": 11.5, "static_dielectric_constant": 19.2, "mean_born_charges_e": {"Ge": 2.52, "S": -1.91, "Se": -1.44, "Te": -0.11}}, "run_times": ["r²SCAN+rVV10 relaxation, perturbation theory with a field and Allen–Feldman sums in our DFT code, 4 runs (100 atoms): 2,664 to 2,839 s each on 16 vCPUs (AMD EPYC).", "r²SCAN+rVV10 relaxation, perturbation theory and Allen–Feldman sums in our DFT code, 3 runs (100 atoms): 2,330 to 3,450 s each on 16 vCPUs (AMD EPYC)."]}